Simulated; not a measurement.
{"series": "the dangling bonds of one stack, in a stack of Al₂O₃ on Si(001)", "what_changes": "its site", "about": "These values are gathered from the members' own records, and the series may have further members that aren't given here. A pair of members is compared in the methods that have both. The methods disagree on it if two put it in opposite orders, each by more than any stated margin, and it's otherwise too close to tell if one is within that margin. Signs are counted likewise. A percentage is null where the mean size is within the margin. Agreement between methods doesn't show that they're right.", "quantities": [{"quantity": "the level +1/0, in eV over the valence edge of Si", "methods_and_checks": ["Plane-wave PAW DFT, with waves that fade out about a cutoff of 510 eV and end at 561, the one k-point (¼, ¼, ¼) and 0.01 eV of Gaussian smearing. The meta-GGA r²SCAN and the screened hybrid HSE06 each relaxed all the atoms, at a fixed lattice. Each cell is a periodic stack of 200 to 350 atoms or so, and a charge's images are corrected for in a model of layered dielectrics. Each charge has the lowest form that a search found near that site with the charge kept at the defect. Where a level lies outside the stack's gap, one of its charges is only metastable, and may lie several eV over a form that gives its carrier to the bands. A layer's band edges are calculated apart, in the same functional on a k-mesh, and lined up by the potential at its inner atoms. They are the bulk material's, and lack a thin layer's confinement, though a monolayer's are those of the lone sheet. A crystal's have r²SCAN's shift from spin–orbit coupling, which nothing else has, and a glass's lie in the tails of its bands. Against 10 measured levels of dangling bonds at Si and SiC under SiO₂, HSE06 was 0.58 eV off on average (28% of the gap). That failed our check, as it did no better between like cases than predicting no change. On Si its +1/0 levels were on average 0.31 eV too low (28%), and its 0/−1 levels 0.13 eV too high (12%). On SiC those of a C adatom over a second-layer C, which may not be the measured centre, were 2.01 eV too high (62%). Against 46 measured levels of main-group defects in bulk crystals, placed in the middle of such stacks' channels, HSE06 gave a value for 43, and was 0.13 eV off on average (7% of the gap). That missed our marks, but beat predicting no change between like cases. Against 24 measured levels of transition metals placed likewise, HSE06 was 0.18 eV off on average (13% of the gap). That passed our check. Against 9 measured levels in insulators, which are less surely assigned, HSE06 gave a value for 7, and was 0.54 eV off on average (8% of the insulator's calculated gap), mostly too low. That missed our marks, but beat predicting no change between like cases. Against 36 measured valence offsets at insulators, HSE06 was 0.73 eV off on average (36% of their size), mostly too low. That missed our marks, but beat predicting no change between like cases. HSE06's isotropic hyperfine couplings were a median of 22% from 9 measured ones. That missed our marks, but beat predicting no change between like cases. On Al₂O₃ on Si(001): The disorder of so small a cell leaves a built-in field of about 0.7 V/nm in the film, in HSE06, which shifts its levels with depth."], "members": [{"member": "a dangling bond on Si, backed by three Si, 0.6 Å into the Si from interface 2, the lower (001) face of Si under Al₂O₃ (at H126)", "HSE06": 0.02, "HISS": 0.13, "TASK": -0.4, "r²SCAN": -0.25}, {"member": "a dangling bond on Si, backed by three Si, 0.9 Å into the Si from interface 1, the upper (001) face of Si under Al₂O₃ (at H108)", "HSE06": 0.05, "HISS": 0.17, "TASK": -0.16, "r²SCAN": -0.2}, {"member": "a dangling bond on Si, backed by two Si and one O, 0.6 Å into the Si from interface 1, the upper (001) face of Si under Al₂O₃ (at H114)", "HSE06": 0.58, "TASK": 0.53, "r²SCAN": 0.33}, {"member": "a dangling bond on Si, backed by two Si and one O, 0.6 Å into the Si from interface 2, the lower (001) face of Si under Al₂O₃ (at H120)", "note": "In charge 0 the atoms ended in different forms in HSE06 and r²SCAN, so part of their difference is one of structure.", "HSE06": 0.31, "HISS": 0.41, "TASK": 0.02, "r²SCAN": 0.0}]}, {"quantity": "the level 0/−1, in eV over the valence edge of Si", "methods_and_checks": ["Plane-wave PAW DFT, with waves that fade out about a cutoff of 510 eV and end at 561, the one k-point (¼, ¼, ¼) and 0.01 eV of Gaussian smearing. The meta-GGA r²SCAN and the screened hybrid HSE06 each relaxed all the atoms, at a fixed lattice. Each cell is a periodic stack of 200 to 350 atoms or so, and a charge's images are corrected for in a model of layered dielectrics. Each charge has the lowest form that a search found near that site with the charge kept at the defect. Where a level lies outside the stack's gap, one of its charges is only metastable, and may lie several eV over a form that gives its carrier to the bands. A layer's band edges are calculated apart, in the same functional on a k-mesh, and lined up by the potential at its inner atoms. They are the bulk material's, and lack a thin layer's confinement, though a monolayer's are those of the lone sheet. A crystal's have r²SCAN's shift from spin–orbit coupling, which nothing else has, and a glass's lie in the tails of its bands. Against 10 measured levels of dangling bonds at Si and SiC under SiO₂, HSE06 was 0.58 eV off on average (28% of the gap). That failed our check, as it did no better between like cases than predicting no change. On Si its +1/0 levels were on average 0.31 eV too low (28%), and its 0/−1 levels 0.13 eV too high (12%). On SiC those of a C adatom over a second-layer C, which may not be the measured centre, were 2.01 eV too high (62%). Against 46 measured levels of main-group defects in bulk crystals, placed in the middle of such stacks' channels, HSE06 gave a value for 43, and was 0.13 eV off on average (7% of the gap). That missed our marks, but beat predicting no change between like cases. Against 24 measured levels of transition metals placed likewise, HSE06 was 0.18 eV off on average (13% of the gap). That passed our check. Against 9 measured levels in insulators, which are less surely assigned, HSE06 gave a value for 7, and was 0.54 eV off on average (8% of the insulator's calculated gap), mostly too low. That missed our marks, but beat predicting no change between like cases. Against 36 measured valence offsets at insulators, HSE06 was 0.73 eV off on average (36% of their size), mostly too low. That missed our marks, but beat predicting no change between like cases. HSE06's isotropic hyperfine couplings were a median of 22% from 9 measured ones. That missed our marks, but beat predicting no change between like cases. On Al₂O₃ on Si(001): The disorder of so small a cell leaves a built-in field of about 0.7 V/nm in the film, in HSE06, which shifts its levels with depth."], "members": [{"member": "a dangling bond on Si, backed by three Si, 0.6 Å into the Si from interface 2, the lower (001) face of Si under Al₂O₃ (at H126)", "HSE06": 0.76, "HISS": 1.11, "TASK": 0.39, "r²SCAN": 0.5}, {"member": "a dangling bond on Si, backed by three Si, 0.9 Å into the Si from interface 1, the upper (001) face of Si under Al₂O₃ (at H108)", "HSE06": 0.59, "HISS": 0.87, "TASK": 0.46, "r²SCAN": 0.38}, {"member": "a dangling bond on Si, backed by two Si and one O, 0.6 Å into the Si from interface 1, the upper (001) face of Si under Al₂O₃ (at H114)", "HSE06": 0.94, "HISS": 1.29, "TASK": 0.56, "r²SCAN": 0.66}, {"member": "a dangling bond on Si, backed by two Si and one O, 0.6 Å into the Si from interface 2, the lower (001) face of Si under Al₂O₃ (at H120)", "note": "In charge 0 the atoms ended in different forms in HSE06 and r²SCAN, so part of their difference is one of structure.", "r²SCAN": 0.28}]}, {"quantity": "the formation energy of charge +1, in eV, from the site with its H, with atoms exchanged with their elements and the Fermi level at the valence edge of Si", "methods_and_checks": ["Plane-wave PAW DFT, with waves that fade out about a cutoff of 510 eV and end at 561, the one k-point (¼, ¼, ¼) and 0.01 eV of Gaussian smearing. The meta-GGA r²SCAN and the screened hybrid HSE06 each relaxed all the atoms, at a fixed lattice. Each cell is a periodic stack of 200 to 350 atoms or so, and a charge's images are corrected for in a model of layered dielectrics. Each charge has the lowest form that a search found near that site with the charge kept at the defect. Where a level lies outside the stack's gap, one of its charges is only metastable, and may lie several eV over a form that gives its carrier to the bands. A layer's band edges are calculated apart, in the same functional on a k-mesh, and lined up by the potential at its inner atoms. They are the bulk material's, and lack a thin layer's confinement, though a monolayer's are those of the lone sheet. A crystal's have r²SCAN's shift from spin–orbit coupling, which nothing else has, and a glass's lie in the tails of its bands. Against 10 measured levels of dangling bonds at Si and SiC under SiO₂, HSE06 was 0.58 eV off on average (28% of the gap). That failed our check, as it did no better between like cases than predicting no change. On Si its +1/0 levels were on average 0.31 eV too low (28%), and its 0/−1 levels 0.13 eV too high (12%). On SiC those of a C adatom over a second-layer C, which may not be the measured centre, were 2.01 eV too high (62%). Against 46 measured levels of main-group defects in bulk crystals, placed in the middle of such stacks' channels, HSE06 gave a value for 43, and was 0.13 eV off on average (7% of the gap). That missed our marks, but beat predicting no change between like cases. Against 24 measured levels of transition metals placed likewise, HSE06 was 0.18 eV off on average (13% of the gap). That passed our check. Against 9 measured levels in insulators, which are less surely assigned, HSE06 gave a value for 7, and was 0.54 eV off on average (8% of the insulator's calculated gap), mostly too low. That missed our marks, but beat predicting no change between like cases. Against 36 measured valence offsets at insulators, HSE06 was 0.73 eV off on average (36% of their size), mostly too low. That missed our marks, but beat predicting no change between like cases. HSE06's isotropic hyperfine couplings were a median of 22% from 9 measured ones. That missed our marks, but beat predicting no change between like cases. On Al₂O₃ on Si(001): The disorder of so small a cell leaves a built-in field of about 0.7 V/nm in the film, in HSE06, which shifts its levels with depth."], "members": [{"member": "a dangling bond on Si, backed by three Si, 0.6 Å into the Si from interface 2, the lower (001) face of Si under Al₂O₃ (at H126)", "HSE06": 1.19, "HISS": 1.14, "r²SCAN": 1.4}, {"member": "a dangling bond on Si, backed by three Si, 0.9 Å into the Si from interface 1, the upper (001) face of Si under Al₂O₃ (at H108)", "HSE06": 0.84, "HISS": 0.8, "r²SCAN": 1.02}, {"member": "a dangling bond on Si, backed by two Si and one O, 0.6 Å into the Si from interface 1, the upper (001) face of Si under Al₂O₃ (at H114)", "HSE06": 0.58, "HISS": 0.59, "r²SCAN": 0.77}, {"member": "a dangling bond on Si, backed by two Si and one O, 0.6 Å into the Si from interface 2, the lower (001) face of Si under Al₂O₃ (at H120)", "note": "In charge 0 the atoms ended in different forms in HSE06 and r²SCAN, so part of their difference is one of structure.", "HSE06": 0.92, "HISS": 0.9, "r²SCAN": 1.14}], "agreement": {"margin": 0.05, "all methods": {"on_each_member's_sign": {"agree": 4, "disagree": 0}, "on_each_pair's_order": {"agree": 6, "disagree": 0}}, "HISS against HSE06": {"on_each_member's_sign": {"agree": 4, "disagree": 0}, "on_each_pair's_order": {"agree": 6, "disagree": 0}, "mean_difference": -0.025, "mean_absolute_difference_as_percent_of_the_mean_size": 3.4, "mean_absolute_difference_in_changes_between_members_as_percent_of_their_mean_size": 10.5}, "r²SCAN against HSE06": {"on_each_member's_sign": {"agree": 4, "disagree": 0}, "on_each_pair's_order": {"agree": 6, "disagree": 0}, "mean_difference": 0.2, "mean_absolute_difference_as_percent_of_the_mean_size": 22.7, "mean_absolute_difference_in_changes_between_members_as_percent_of_their_mean_size": 7.3}}}, {"quantity": "the formation energy of charge 0, in eV, from the site with its H, with atoms exchanged with their elements", "methods_and_checks": ["Plane-wave PAW DFT, with waves that fade out about a cutoff of 510 eV and end at 561, the one k-point (¼, ¼, ¼) and 0.01 eV of Gaussian smearing. The meta-GGA r²SCAN and the screened hybrid HSE06 each relaxed all the atoms, at a fixed lattice. Each cell is a periodic stack of 200 to 350 atoms or so, and a charge's images are corrected for in a model of layered dielectrics. Each charge has the lowest form that a search found near that site with the charge kept at the defect. Where a level lies outside the stack's gap, one of its charges is only metastable, and may lie several eV over a form that gives its carrier to the bands. A layer's band edges are calculated apart, in the same functional on a k-mesh, and lined up by the potential at its inner atoms. They are the bulk material's, and lack a thin layer's confinement, though a monolayer's are those of the lone sheet. A crystal's have r²SCAN's shift from spin–orbit coupling, which nothing else has, and a glass's lie in the tails of its bands. Against 10 measured levels of dangling bonds at Si and SiC under SiO₂, HSE06 was 0.58 eV off on average (28% of the gap). That failed our check, as it did no better between like cases than predicting no change. On Si its +1/0 levels were on average 0.31 eV too low (28%), and its 0/−1 levels 0.13 eV too high (12%). On SiC those of a C adatom over a second-layer C, which may not be the measured centre, were 2.01 eV too high (62%). Against 46 measured levels of main-group defects in bulk crystals, placed in the middle of such stacks' channels, HSE06 gave a value for 43, and was 0.13 eV off on average (7% of the gap). That missed our marks, but beat predicting no change between like cases. Against 24 measured levels of transition metals placed likewise, HSE06 was 0.18 eV off on average (13% of the gap). That passed our check. Against 9 measured levels in insulators, which are less surely assigned, HSE06 gave a value for 7, and was 0.54 eV off on average (8% of the insulator's calculated gap), mostly too low. That missed our marks, but beat predicting no change between like cases. Against 36 measured valence offsets at insulators, HSE06 was 0.73 eV off on average (36% of their size), mostly too low. That missed our marks, but beat predicting no change between like cases. HSE06's isotropic hyperfine couplings were a median of 22% from 9 measured ones. That missed our marks, but beat predicting no change between like cases. On Al₂O₃ on Si(001): The disorder of so small a cell leaves a built-in field of about 0.7 V/nm in the film, in HSE06, which shifts its levels with depth."], "members": [{"member": "a dangling bond on Si, backed by three Si, 0.6 Å into the Si from interface 2, the lower (001) face of Si under Al₂O₃ (at H126)", "HSE06": 1.21, "HISS": 1.27, "r²SCAN": 1.16}, {"member": "a dangling bond on Si, backed by three Si, 0.9 Å into the Si from interface 1, the upper (001) face of Si under Al₂O₃ (at H108)", "HSE06": 0.89, "HISS": 0.98, "r²SCAN": 0.82}, {"member": "a dangling bond on Si, backed by two Si and one O, 0.6 Å into the Si from interface 1, the upper (001) face of Si under Al₂O₃ (at H114)", "HSE06": 1.16, "HISS": 1.26, "r²SCAN": 1.1}, {"member": "a dangling bond on Si, backed by two Si and one O, 0.6 Å into the Si from interface 2, the lower (001) face of Si under Al₂O₃ (at H120)", "note": "In charge 0 the atoms ended in different forms in HSE06 and r²SCAN, so part of their difference is one of structure.", "HSE06": 1.22, "HISS": 1.31, "r²SCAN": 1.14}], "agreement": {"margin": 0.05, "all methods": {"on_each_member's_sign": {"agree": 4, "disagree": 0}, "on_each_pair's_order": {"agree": 3, "disagree": 0, "too_close_to_tell": 3}}, "HISS against HSE06": {"on_each_member's_sign": {"agree": 4, "disagree": 0}, "on_each_pair's_order": {"agree": 3, "disagree": 0, "too_close_to_tell": 3}, "mean_difference": 0.085, "mean_absolute_difference_as_percent_of_the_mean_size": 7.6, "mean_absolute_difference_in_changes_between_members_as_percent_of_their_mean_size": 11.5}, "r²SCAN against HSE06": {"on_each_member's_sign": {"agree": 4, "disagree": 0}, "on_each_pair's_order": {"agree": 3, "disagree": 0, "too_close_to_tell": 3}, "mean_difference": -0.065, "mean_absolute_difference_as_percent_of_the_mean_size": 5.8, "mean_absolute_difference_in_changes_between_members_as_percent_of_their_mean_size": 9.6}}}, {"quantity": "the formation energy of charge −1, in eV, from the site with its H, with atoms exchanged with their elements and the Fermi level at the valence edge of Si", "methods_and_checks": ["Plane-wave PAW DFT, with waves that fade out about a cutoff of 510 eV and end at 561, the one k-point (¼, ¼, ¼) and 0.01 eV of Gaussian smearing. The meta-GGA r²SCAN and the screened hybrid HSE06 each relaxed all the atoms, at a fixed lattice. Each cell is a periodic stack of 200 to 350 atoms or so, and a charge's images are corrected for in a model of layered dielectrics. Each charge has the lowest form that a search found near that site with the charge kept at the defect. Where a level lies outside the stack's gap, one of its charges is only metastable, and may lie several eV over a form that gives its carrier to the bands. A layer's band edges are calculated apart, in the same functional on a k-mesh, and lined up by the potential at its inner atoms. They are the bulk material's, and lack a thin layer's confinement, though a monolayer's are those of the lone sheet. A crystal's have r²SCAN's shift from spin–orbit coupling, which nothing else has, and a glass's lie in the tails of its bands. Against 10 measured levels of dangling bonds at Si and SiC under SiO₂, HSE06 was 0.58 eV off on average (28% of the gap). That failed our check, as it did no better between like cases than predicting no change. On Si its +1/0 levels were on average 0.31 eV too low (28%), and its 0/−1 levels 0.13 eV too high (12%). On SiC those of a C adatom over a second-layer C, which may not be the measured centre, were 2.01 eV too high (62%). Against 46 measured levels of main-group defects in bulk crystals, placed in the middle of such stacks' channels, HSE06 gave a value for 43, and was 0.13 eV off on average (7% of the gap). That missed our marks, but beat predicting no change between like cases. Against 24 measured levels of transition metals placed likewise, HSE06 was 0.18 eV off on average (13% of the gap). That passed our check. Against 9 measured levels in insulators, which are less surely assigned, HSE06 gave a value for 7, and was 0.54 eV off on average (8% of the insulator's calculated gap), mostly too low. That missed our marks, but beat predicting no change between like cases. Against 36 measured valence offsets at insulators, HSE06 was 0.73 eV off on average (36% of their size), mostly too low. That missed our marks, but beat predicting no change between like cases. HSE06's isotropic hyperfine couplings were a median of 22% from 9 measured ones. That missed our marks, but beat predicting no change between like cases. On Al₂O₃ on Si(001): The disorder of so small a cell leaves a built-in field of about 0.7 V/nm in the film, in HSE06, which shifts its levels with depth."], "members": [{"member": "a dangling bond on Si, backed by three Si, 0.6 Å into the Si from interface 2, the lower (001) face of Si under Al₂O₃ (at H126)", "HSE06": 1.97, "HISS": 2.37, "r²SCAN": 1.66}, {"member": "a dangling bond on Si, backed by three Si, 0.9 Å into the Si from interface 1, the upper (001) face of Si under Al₂O₃ (at H108)", "HSE06": 1.48, "HISS": 1.85, "r²SCAN": 1.2}, {"member": "a dangling bond on Si, backed by two Si and one O, 0.6 Å into the Si from interface 1, the upper (001) face of Si under Al₂O₃ (at H114)", "HSE06": 2.11, "HISS": 2.54, "r²SCAN": 1.76}, {"member": "a dangling bond on Si, backed by two Si and one O, 0.6 Å into the Si from interface 2, the lower (001) face of Si under Al₂O₃ (at H120)", "note": "In charge 0 the atoms ended in different forms in HSE06 and r²SCAN, so part of their difference is one of structure.", "HSE06": 1.73, "HISS": 2.09, "r²SCAN": 1.42}], "agreement": {"margin": 0.05, "all methods": {"on_each_member's_sign": {"agree": 4, "disagree": 0}, "on_each_pair's_order": {"agree": 6, "disagree": 0}}, "HISS against HSE06": {"on_each_member's_sign": {"agree": 4, "disagree": 0}, "on_each_pair's_order": {"agree": 6, "disagree": 0}, "mean_difference": 0.39, "mean_absolute_difference_as_percent_of_the_mean_size": 21.4, "mean_absolute_difference_in_changes_between_members_as_percent_of_their_mean_size": 11.3}, "r²SCAN against HSE06": {"on_each_member's_sign": {"agree": 4, "disagree": 0}, "on_each_pair's_order": {"agree": 6, "disagree": 0}, "mean_difference": -0.312, "mean_absolute_difference_as_percent_of_the_mean_size": 17.1, "mean_absolute_difference_in_changes_between_members_as_percent_of_their_mean_size": 9.9}}}]}